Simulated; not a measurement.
{"formula": "LiTl2AgF8", "space_group": "P-1", "property": "relaxed structure and formation energy", "method": {"name": "r²SCAN", "program": "our DFT code", "known_error": "On oxides and halides in our tests, it missed measured formation enthalpies by 0.07 eV per atom and volumes by 1% on average. Its competing phases and elements may have used any of our builds. Put on one zero, their energies agreed within 0.13 meV per atom in nine of ten, but about one magnetic run in fifty ended in another state."}, "notes": ["A learned potential took the relaxation's first steps, and DFT finished it. No distortion of lower symmetry was looked for, except any that an order of spins or orbitals brings, so the crystal may be unstable against one.", "The values with spin–orbit coupling rest on a further run, with no atom moved. All the others leave it out. In our tests on six compounds, our DFT code and VASP differed by 0.01 eV per atom on average in the coupling's effect on the formation energy.", "The hull is built from a list of measured and predicted phases of these elements, in the same method. Most of those were relaxed by a learned potential and then loosely by DFT, which in a few left the potential's cell as it was.", "In our tests the cohesive energies of 22 transition metals missed by 0.4 eV per atom on average, and a compound carries its elements' errors in proportion.", "Without spin–orbit coupling, which lowers free atoms of Tl, Pb, Bi and Po, the cohesive energy is too high.", "A label such as F1 counts that element's sites, in the structure's order.", "The formation energy is relative to bcc Li, hcp Tl, fcc Ag and F₂ molecules.", "Our list of phases has no other structure of this formula, so none was compared.", "r²SCAN puts Cu's and Ag's filled d levels too high, so such a compound's gap is typically 1 to 2 eV too narrow, and can close."], "caution": "Some of these results are doubtful; see the notes after them.", "structure": {"cell": {"a": 4.091, "b": 5.593, "c": 7.231, "alpha": 93.73, "beta": 91.29, "gamma": 91.23}, "sites": [["Li", "1a", 0, 0, 0], ["Tl", "2i", 0.4276, 0.4785, 0.2434], ["Ag", "1b", 0, 0, 0.5], ["F", "2i", 0.077, 0.3635, 0.7457], ["F", "2i", 0.1058, 0.1684, 0.218], ["F", "2i", 0.4002, 0.7306, 0.0162], ["F", "2i", 0.4333, 0.7244, 0.5071]], "relaxed_in": "r²SCAN", "before_relaxation": {"source": "a calculated one from the Alexandria database", "space_group": "P-1", "cell": {"a": 4.189, "b": 5.671, "c": 7.348, "alpha": 92.8, "beta": 91.58, "gamma": 90.05}, "sites": [["Li", "1a", 0, 0, 0], ["Tl", "2i", 0.4244, 0.4802, 0.243], ["Ag", "1b", 0, 0, 0.5], ["F", "2i", 0.0851, 0.3633, 0.7465], ["F", "2i", 0.1269, 0.1624, 0.2201], ["F", "2i", 0.384, 0.7291, 0.0119], ["F", "2i", 0.4208, 0.7235, 0.505]]}}, "values": {"formation_energy_eV_per_atom": -2.041, "energy_above_hull_meV_per_atom": 46, "cohesive_energy_eV_per_atom": 3.35, "band_gap_eV": 0.09, "gap_is_direct": false, "least_direct_gap_eV": 0.26, "density_g_per_cm3": 6.8, "volume_Å3_per_atom": 13.75, "magnetic_order": "none", "formation_energy_with_spin_orbit_eV_per_atom": -2.018, "band_gap_with_spin_orbit_eV": 0.07, "least_direct_gap_with_spin_orbit_eV": 0.24, "dimensions_of_bonding": 3, "is_polar": false, "nearest_neighbours_Å": {"Li–F": 1.82, "Tl–F": 2.15, "Ag–F": 2.35}, "neighbours": {"Li": "4 F (2 at 1.82 and 2 at 2.25 Å, the nearest two 180° apart) [LiF₄ square, uneven bonds, angles 84 to 96°]", "Tl": "7 F at 2.15 to 2.28 Å", "Ag": "8 F at 2.35 to 2.76 Å [distorted AgF₈ cube]", "F1": "2 Tl at 2.19 and 2.26 Å (133° apart) and 1 Ag at 2.62 Å", "F2": "1 Li at 1.82 Å, 1 Tl at 2.15 Å and 1 Ag at 2.35 Å", "F3": "2 Tl at 2.24 and 2.28 Å and 1 Li at 2.25 Å", "F4": "2 Tl at 2.26 and 2.28 Å and 2 Ag at 2.38 and 2.76 Å"}, "shortest_distances_of_other_pairs_Å": {"Li–Tl": 3.52, "Tl–Tl": 3.61, "Li–Ag": 3.62, "Tl–Ag": 3.78}, "lowest_mixture_of_other_formulas": [{"formula": "LiTlF4", "space_group": "I4_1/a", "share_of_atoms": 0.5, "formation_energy_eV_per_atom": -2.429, "structure_is_from": "OQMD"}, {"formula": "TlAg2F5", "space_group": "Pnma", "share_of_atoms": 0.333, "formation_energy_eV_per_atom": -1.617, "structure_is_from": "Alexandria"}, {"formula": "TlF3", "space_group": "Pnma", "share_of_atoms": 0.167, "formation_energy_eV_per_atom": -2.006, "structure_is_from": "the Materials Project"}], "energy_above_that_mixture_meV_per_atom": 46}, "notes_on_the_results": {"notes": ["With a gap as narrow as this crystal's, r²SCAN can put the wrong valley lowest, as it does in Ge.", "Through its 4 F, Li shares corners with 6 Tl and 2 Ag. Through its 7 F, Tl shares edges with 2 Tl and 3 Ag, and corners with 3 Li, 2 Tl and 1 Ag. Through its 8 F, Ag shares edges with 6 Tl and 2 Ag, and corners with 2 Li and 2 Tl.", "No lower state came from starting with parallel or opposed spins.", "The band gap is indirect, from the zone-boundary point k = (0, 0.5, 0) to Γ. The least direct gap lies at a point near k = (−0.04, 0.08, 0.01). Here k is in the reciprocal axes of the conventional cell.", "Spin–orbit coupling changes the gap by at most a third, and on average narrows the direct gaps by under a third of the least one, so the bands are taken not to be inverted by it."]}, "run_times": {"relaxation_and_ground_state": ["The learned potential PET-MAD, first guess at the structure, which DFT may not use (12 atoms): 17 s on 4 vCPUs (AMD EPYC).", "Our DFT code, r²SCAN single point, 5 runs (12 atoms): from 10 s (112 k-points, light settings) to 31 s (160 k-points) on 4 vCPUs (Intel Xeon), summing to 79 s.", "Our DFT code, r²SCAN single point, 8 runs: from 6 s (12 atoms, 112 k-points, spin-polarised, light settings) to 20 s (12 atoms, 540 k-points) on 16 vCPUs (Intel Xeon), summing to 96 s.", "Our DFT code, r²SCAN relaxation (12 atoms, 240 k-points, 7 steps): 24 s on 16 vCPUs (Intel Xeon).", "Our DFT code, r²SCAN single point with band energies, 4 runs (12 atoms, 280 k-points): from 8 s (bands at 15 k-points) to 17 s (bands at 680 k-points) on 16 vCPUs (Intel Xeon), summing to 43 s.", "Our DFT code, r²SCAN+SOC single point with band energies, 2 runs (12 atoms, 160 k-points): 28 s (bands at 15 k-points) and 30 s (with a search for the band edges over many further k-points) on 16 vCPUs (Intel Xeon).", "Together these used 65 vCPU-minutes."]}}